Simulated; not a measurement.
{"formula": "La2Ir3PdSn4", "space_group": "P-4m2", "property": "electric field gradients and quadrupole couplings", "method": {"name": "r²SCAN", "program": "our DFT code", "known_error": "These runs use's own PAW data, which differ from the ground state's."}, "notes": ["The gradients are for atoms at rest. Vzz is the tensor's principal value of largest size. A coupling is the size of eQVzz/h, for the isotope's tabulated quadrupole moment Q (Stone, IAEA, INDC(NDS)-0833, 2021). A site's number counts its element's sites in the structure's order.", "Spin–orbit coupling is left out, which can move the gradients at and beside Ir and Sn. In our tests it moved some heavy elements' by next to nothing, and Bi's in Bi₂Se₃ by over half."], "caution": "Some of these results are doubtful; see the notes after them.", "structure": {"cell": {"a": 4.562, "c": 10.675}, "sites": [["La", "2g", 0, 0.5, 0.2521], ["Ir", "1a", 0, 0, 0], ["Ir", "2g", 0, 0.5, 0.6308], ["Pd", "1b", 0.5, 0.5, 0], ["Sn", "1c", 0.5, 0.5, 0.5], ["Sn", "1d", 0, 0, 0.5], ["Sn", "2g", 0, 0.5, 0.8728]], "relaxed_in": "r²SCAN", "starting_structure": "a calculated one from the Alexandria database"}, "values": {"sites": {"La": {"Vzz_1e21_V_per_m2": 6.22, "asymmetry": 0.45, "isotope": "139La", "quadrupole_coupling_size_MHz": 31.0, "highest_NQR_line_MHz": 6.5}, "Ir1": {"Vzz_1e21_V_per_m2": -3.07, "asymmetry": 0.0, "Vzz_axis": "along c", "isotope": "191Ir", "quadrupole_coupling_size_MHz": 60.5, "highest_NQR_line_MHz": 30.3}, "Ir2": {"Vzz_1e21_V_per_m2": 2.2, "asymmetry": 0.95, "Vzz_axis": "at right angles to c", "isotope": "191Ir", "quadrupole_coupling_size_MHz": 43.5, "highest_NQR_line_MHz": 24.8}, "Pd": {"Vzz_1e21_V_per_m2": 6.38, "asymmetry": 0.0, "isotope": "105Pd", "quadrupole_coupling_size_MHz": 102, "highest_NQR_line_MHz": 30.6}, "Sn1": {"Vzz_1e21_V_per_m2": -7.79, "asymmetry": 0.0}, "Sn2": {"Vzz_1e21_V_per_m2": -7.98, "asymmetry": 0.0}, "Sn3": {"Vzz_1e21_V_per_m2": 9.23, "asymmetry": 0.7}}}, "ground_state": {"method": "r²SCAN", "program": "our DFT code", "energy_above_hull_meV_per_atom": 14, "magnetic_order": "none"}, "notes_on_the_results": {"notes": ["At Ir2, a coarser mesh of k-points changes the gradient by 13%.", "By Löwdin's projections in our DFT code, Ir1's d orbitals hold 8.22 electrons, and dxy + dx²−y² − (dxz + dyz)/2 − dz² is −0.15, with z along the axis of Vzz; Ir2's d orbitals hold 8.23 electrons, and dxy + dx²−y² − (dxz + dyz)/2 − dz² is +0.02, with z along the axis of Vzz. These counts move charge from anions to cations, so they compare only between sites with like neighbours, and to about 0.03 electron. A positive imbalance makes Vzz more positive, but uneven p orbitals, which aren't counted, often outweigh it.", "The gradient at Pd is what is left of large parts that cancel. In our repeats of gradients over 0.3 × 10²¹ V/m² that passed our other checks, our DFT code's and VASP's sizes differed by over a quarter at 3 of 36 sites of Pd.", "The gradient at Ir1 and Ir2 is less sure than the known error says.", "At La, Pd, Sn1, Sn2 and Sn3, a coarser mesh of k-points may change the gradient by up to a quarter, or by 0.04 × 10²¹ V/m² where it is small.", "Where the asymmetry is near 1, Vzz's sign and axis say little."]}, "run_times": {"this_property": ["Our DFT code, r²SCAN single point with electric field gradients (10 atoms, 1,800 k-points): 2.4 min on 4 vCPUs (Intel Xeon).", "Our DFT code, r²SCAN single point with electric field gradients on a coarser k-mesh as a check (10 atoms, 784 k-points): 1.9 min on 4 vCPUs (Intel Xeon).", "Our DFT code, r²SCAN single point (10 atoms, 384 k-points): 51 s on 4 vCPUs (AMD EPYC).", "Together these used 21 vCPU-minutes."]}}